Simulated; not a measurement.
{"formula": "CuNiCr2O8", "space_group": "C2/m", "property": "relaxed structure and formation energy", "method": {"name": "r²SCAN+U (U = 3 eV on Cu, 2.4 eV on Ni and 1 eV on Cr)", "program": "dft", "known_error": "On oxides, oxysalts and halides of mono- and divalent Cu in our tests, each left out of the fit of its elements' energies, it missed measured formation enthalpies by 0.02 eV per atom on average. Its competing phases and elements may have used one too. Put on one zero, their energies agreed within 0.13 meV per atom in nine of ten, but about one magnetic run in fifty ended in another state."}, "notes": ["A learned potential took the relaxation's first steps, and DFT finished it. No distortion of lower symmetry was looked for, except any that an order of spins or orbitals brings, so the crystal may be unstable against one.", "The hull is built from a list of measured and predicted phases of these elements, in the same method. Most of those were relaxed by a learned potential and then loosely by DFT, which in a few left the potential's cell as it was.", "The energies of the metals with a U, and of O₂, F₂ and Cl₂, each have a shift that is fitted to measured formation enthalpies.", "A label such as O1 counts that element's sites, in the structure's order.", "The formation energy is relative to Cu's fitted energy, Ni's fitted energy, Cr's fitted energy and O₂'s fitted energy.", "Our list of phases has no other structure of this formula, so none was compared.", "Its gap is called direct or indirect in the zone of the magnetic cell, which is twice as large as the crystal's primitive cell and folds its bands.", "In our tests on ten oxides and oxychlorides of divalent Cu, the gap in r²SCAN with a U missed measured ones by 0.4 eV on average, and was from 1.0 too narrow to 0.4 too wide.", "r²SCAN+U can choose the wrong magnetic order, or give one to a crystal that really has none.", "Where Cu is beyond divalent, the gap and the moments can be false: r²SCAN with a U gave both to LaCuO₃, whose films are paramagnetic metals (Wang et al., arXiv:2504.07369, 2025)."], "caution": "Some of these results are doubtful; see the notes after them.", "structure": {"cell": {"a": 8.132, "b": 5.486, "c": 6.332, "beta": 92.02}, "sites": [["Cu", "2a", 0, 0, 0], ["Ni", "2c", 0, 0, 0.5], ["Cr", "4i", 0.3538, 0, 0.2572], ["O", "4i", 0.2334, 0, 0.0459], ["O", "4i", 0.2436, 0, 0.4628], ["O", "8j", 0.0286, 0.2491, 0.7404]], "relaxed_in": "r²SCAN+U (U = 3 eV on Cu, 2.4 eV on Ni and 1 eV on Cr)", "before_relaxation": {"source": "a calculated one, made by putting other elements into a structure from the Materials Project or the Crystallography Open Database and relaxing it with the learned potential PET-OMat", "space_group": "C2/m", "cell": {"a": 8.278, "b": 5.544, "c": 6.435, "beta": 92.51}, "sites": [["Cu", "2a", 0, 0, 0], ["Ni", "2c", 0, 0, 0.5], ["Cr", "4i", 0.3529, 0, 0.2556], ["O", "4i", 0.2309, 0, 0.0455], ["O", "4i", 0.2435, 0, 0.4591], ["O", "8j", 0.0314, 0.2475, 0.7435]]}}, "values": {"formation_energy_eV_per_atom": -1.457, "energy_above_hull_meV_per_atom": 6, "band_gap_eV": 1.34, "gap_is_direct": false, "least_direct_gap_eV": 1.58, "density_g_per_cm3": 4.17, "volume_Å3_per_atom": 11.76, "magnetic_order": "antiferromagnetic", "kind_of_order_is_decided_in_this_method": true, "net_moment_μB_per_formula_unit": 0.0, "dimensions_of_bonding": 3, "is_polar": false, "nearest_neighbours_Å": {"Cr–O": 1.61, "Cu–O": 1.91, "Ni–O": 2.0}, "neighbours": {"Cu": "6 O (2 at 1.91 and 4 at 2.16 Å, the nearest two 180° apart) [CuO₆ octahedron, uneven bonds, angles 79 to 101°]", "Ni": "6 O (2 at 2.00 and 4 at 2.05 Å) [NiO₆ octahedron, angles 83 to 97°]", "Cr": "4 O (1 at 1.61, 1 at 1.63 and 2 at 1.68 Å) [CrO₄ tetrahedron]", "O1": "1 Cr at 1.63 Å and 1 Cu at 1.91 Å (Cr–O–Cu 134°)", "O2": "1 Cr at 1.61 Å and 1 Ni at 2.00 Å (Cr–O–Ni 133°)", "O3": "1 Cr at 1.68 Å, 1 Ni at 2.05 Å and 1 Cu at 2.16 Å"}, "shortest_distances_of_other_pairs_Å": {"Cu–Ni": 3.17, "Cu–Cr": 3.26, "Ni–Cr": 3.31, "Cr–Cr": 3.82}, "lowest_mixture_of_other_formulas": [{"formula": "NiCrO4", "space_group": "Cmcm", "share_of_atoms": 0.5, "formation_energy_eV_per_atom": -1.564, "structure_is_from": "the Materials Project"}, {"formula": "CuCrO4", "space_group": "C2/c", "share_of_atoms": 0.5, "formation_energy_eV_per_atom": -1.362, "structure_is_from": "our own calculations"}], "energy_above_that_mixture_meV_per_atom": 6}, "notes_on_the_results": {"notes": ["Occupations of the d shells' natural orbitals, out of 1 for each spin, with U = 1 eV on Cr and 3 eV on Cu and 2.4 eV on Ni: Cu, majority 1.00, 0.99 × 3, 0.98 and minority 1.00, 0.99 × 2, 0.98, 0.29; Ni, majority 0.99 × 3, 0.98, 0.97 and minority 0.99 × 3, 0.14 × 2; Cr, majority 0.45, 0.44 × 2, 0.43, 0.41 and minority 0.45, 0.44 × 2, 0.41 × 2.", "The electrons with a U may settle in several states, and this is the lowest that a search found in this cell."]}, "run_times": {"relaxation_and_ground_state": ["The learned potential PET-OMat, first guess at the structure, which DFT may not use (12 atoms): 12 s on 4 vCPUs (AMD EPYC).", "r²SCAN+U single point, 15 runs: from 8 s (12 atoms, 60 k-points, light settings) to 32 s (24 atoms, 30 k-points, spin-polarised, light settings) on 4 vCPUs (AMD EPYC), summing to 4.3 min.", "r²SCAN+U single point, 6 runs (spin-polarised): from 13 s (12 atoms, 288 k-points) to 22 s (24 atoms, 144 k-points) on 16 vCPUs (AMD EPYC), summing to 1.8 min.", "r²SCAN+U search for the lowest filling of the orbitals, 2 runs (spin-polarised, light settings): 14 s (24 atoms, 12 k-points) and 75 s (12 atoms, 18 k-points) on 4 vCPUs (AMD EPYC).", "r²SCAN+U relaxation, 3 runs (spin-polarised): from 13 s (12 atoms, 60 k-points, 7 steps) to 14 s (24 atoms, 36 k-points, 5 steps) on 16 vCPUs (AMD EPYC), summing to 40 s.", "r²SCAN+U single point with band energies, 3 runs (24 atoms, 144 k-points, spin-polarised): from 18 s (bands at 10 k-points) to 32 s (bands at 97 k-points) on 16 vCPUs (AMD EPYC), summing to 71 s.", "Together these used 82 vCPU-minutes."]}}